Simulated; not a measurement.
{"formula": "P4S3", "space_group": "Pnma", "property": "relaxed structure and ground state", "method": {"name": "optB88-vdW", "program": "VASP 6.6.1", "in_general": "The crystal is relaxed with density functional theory in VASP, a plane-wave PAW code, using optB88-vdW, a nonlocal van der Waals functional, with spin. DFT starts from a learned potential's guess (PET-MAD or PET-OMat) where that lies near the starting structure, and from the starting structure too where the guess goes far. A few collinear magnetic orders are tried wherever a moment survives, and the relaxation keeps the starting symmetry unless such an order lowers it. All this is at 0 K, for perfectly ordered crystals, without zero-point energy, spin–orbit coupling or a Hubbard U. VASP gives the energies, forces and stresses, and our own optimiser moves the atoms and the cell, with the stress corrected for the finite cutoff."}, "structure": {"cell": {"a": 10.533, "b": 9.618, "c": 13.642}, "sites": [["P", "4c", 0.0191, 0.25, 0.0043], ["P", "4c", 0.0829, 0.25, 0.2445], ["P", "4c", 0.2161, 0.25, 0.6807], ["P", "4c", 0.4664, 0.25, 0.9711], ["P", "8d", 0.0516, 0.1322, 0.7494], ["P", "8d", 0.2365, 0.1317, 0.1619], ["S", "4c", 0.1692, 0.25, 0.5291], ["S", "4c", 0.4286, 0.25, 0.3551], ["S", "8d", 0.065, 0.5804, 0.3718], ["S", "8d", 0.149, 0.0813, 0.0268]], "relaxed_in": "optB88-vdW", "starting_structure": "a calculated one from the Materials Project", "before_relaxation": {"space_group": "Pnma", "cell": {"a": 10.702, "b": 9.864, "c": 14.258}, "sites": [["P", "4c", 0.0228, 0.25, 0.0097], ["P", "4c", 0.0797, 0.25, 0.2358], ["P", "4c", 0.208, 0.25, 0.6789], ["P", "4c", 0.4683, 0.25, 0.965], ["P", "8d", 0.048, 0.137, 0.7428], ["P", "8d", 0.2301, 0.1366, 0.16], ["S", "4c", 0.1651, 0.25, 0.5357], ["S", "4c", 0.4315, 0.25, 0.3595], ["S", "8d", 0.0634, 0.5868, 0.3724], ["S", "8d", 0.1475, 0.0875, 0.0318]]}}, "values": {"volume_Å3_per_atom": 24.68, "density_g_per_cm3": 2.12, "formation_energy_eV_per_atom": -0.142, "band_gap_eV": 2.36, "least_direct_gap_eV": 2.37, "magnetic_order": "none"}, "notes_on_the_results": {"notes": ["Relaxed P₄S₃: space group Pnma, 56 atoms in the primitive cell, 24.68 Å³ per atom, 2.12 g/cm³", "Neighbours: P1 and P4 have 3 S at 2.14 to 2.15 Å. P2, P3, P5 and P6 have 1 S at 2.12 to 2.13 Å and 2 P at 2.27 to 2.28 Å. S1, S2, S3 and S4 have 2 P at 2.12 to 2.15 Å (103° apart).", "The strongest bonds, judged by their lengths, form separate P₄S₃ groups, and the shortest contact between those is P–S at 3.51 Å.", "DFT ends in this structure both from the starting structure and from a learned potential's guess.", "Formation energy: −0.142 eV per atom, from black P (space group Cmce; measured enthalpies usually start from red P or else from white P, which lies higher) and orthorhombic S₈ (space group Fddd).", "Magnetism: no moments survive from a start with parallel spins.", "Band gap (optB88-vdW): 2.36 eV, indirect, from the zone-boundary point k = (0, 0.5, 0) to a point near k = (0, 0.28, 0). At their nearest, the two edges' k-points lie 0.14 Å⁻¹ apart. The least direct gap is 2.37 eV, at a point near k = (0, 0.38, 0). Here k is in the reciprocal axes of the conventional cell."]}, "run_times": {"this_calculation": ["The learned potential PET-MAD, first guess at the structure, which DFT may not use (56 atoms): 13 s on 4 vCPUs (Intel Xeon).", "VASP, optB88-vdW single point, 2 runs (56 atoms, 4 k-points, spin-polarised, light settings): 2.9 to 3.7 min each on 32 vCPUs.", "The learned potential PET-OMat, finite-difference Hessian to precondition DFT's relaxation, 4 runs (56 atoms): 11 to 13 s each on 4 vCPUs (Intel Xeon), summing to 49 s.", "VASP, optB88-vdW relaxation, 4 runs (56 atoms): from 9.1 min (4 k-points, 4 steps) to 30 min (4 k-points, 14 steps) on 32 vCPUs, summing to 71 min.", "VASP, optB88-vdW single point with band energies (56 atoms, 8 k-points, bands at 90 k-points): 24 min on 32 vCPUs (Intel Xeon).", "Together these used 54 vCPU-hours."]}}